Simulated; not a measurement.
{"formula": "RuGa2", "space_group": "Fddd", "property": "relaxed structure and ground state", "method": {"name": "vdW-DF2", "program": "VASP 6.6.1", "in_general": "The crystal is relaxed with density functional theory in VASP, a plane-wave PAW code, using vdW-DF2, a nonlocal van der Waals functional, with spin. DFT starts from a learned potential's guess (PET-MAD or PET-OMat) where that lies near the starting structure, and from the starting structure too where the guess goes far. A few collinear magnetic orders are tried wherever a moment survives, and the relaxation keeps the starting symmetry unless such an order lowers it. All this is at 0 K, for perfectly ordered crystals, without zero-point energy, spin–orbit coupling or a Hubbard U. VASP gives the energies, forces and stresses, and our own optimiser moves the atoms and the cell, with the stress corrected for the finite cutoff."}, "structure": {"origin_choice": 2, "cell": {"a": 4.972, "b": 8.661, "c": 8.894}, "sites": [["Ru", "8a", 0.125, 0.125, 0.125], ["Ga", "16f", 0.125, 0.4531, 0.125]], "relaxed_in": "vdW-DF2", "starting_structure": "a calculated one from the Materials Project", "before_relaxation": {"space_group": "Fddd", "origin_choice": 2, "cell": {"a": 4.727, "b": 8.189, "c": 8.69}, "sites": [["Ru", "8a", 0.125, 0.125, 0.125], ["Ga", "16f", 0.125, 0.4559, 0.125]]}}, "values": {"volume_Å3_per_atom": 15.96, "density_g_per_cm3": 8.34, "formation_energy_eV_per_atom": -0.14, "band_gap_eV": 0.0, "magnetic_order": "none"}, "notes_on_the_results": {"notes": ["Relaxed RuGa₂: space group Fddd, 6 atoms in the primitive cell, 15.96 Å³ per atom, 8.34 g/cm³", "Neighbours: Ru has 10 Ga (4 at 2.64, 2 at 2.84 and 4 at 2.90 Å). Ga has 5 Ru (2 at 2.64, 1 at 2.84 and 2 at 2.90 Å) and 5 Ga (2 at 2.67, 2 at 2.83 and 1 at 2.98 Å). The shortest Ru–Ru distance is 3.34 Å.", "Formation energy: −0.140 eV per atom, from hcp Ru (space group P6_3/mmc) and α-Ga (space group Cmce).", "Magnetism: no moments. No lower state came from starting with parallel spins.", "Band gap (vdW-DF2): none, or under 0.05 eV, as the valence and conduction bands touch or nearly do. They are at most 0.02 eV apart, and the search goes no further. The density of states at the Fermi level, averaged over about 0.1 eV, is under 0.02 per eV per atom."]}, "run_times": {"this_calculation": ["VASP, vdW-DF2 single point, 4 runs (6 atoms): from 35 s (63 k-points, spin-polarised, light settings) to 98 s (256 k-points, spin-polarised, light settings) on 16 vCPUs (AMD EPYC), summing to 4.2 min.", "The learned potential PET-OMat, finite-difference Hessian to precondition DFT's relaxation (6 atoms): 10 s on 4 vCPUs (AMD EPYC).", "VASP, vdW-DF2 relaxation (6 atoms, 6×6×6 k-mesh, 5 steps): 2.6 min on 16 vCPUs (AMD EPYC).", "VASP, vdW-DF2 single point with band energies (6 atoms, 8×8×8 k-mesh, bands at 991 k-points): 4.0 min on 16 vCPUs (Intel Xeon).", "Together these used 2.9 vCPU-hours."]}}